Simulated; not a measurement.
{"formula": "Ag4IBr3", "space_group": "I-42m", "property": "refractive index and optical absorption", "method": {"name": "r²SCAN+rVV10 by independent particles, moved to HSE06's gap, without excitons, local fields, phonons or spin–orbit coupling", "program": "dft", "known_error": "In our tests on 54 crystals with direct gaps over 1.2 eV, it missed the refractive index measured below the gap by 3% on average, while Abbe numbers were about a quarter too high, and absorption near the edge was often only half the measured."}, "notes": ["The onsets share the error of HSE06's gap. In our tests on 80 compounds of Cu or Ag, HSE06 missed the measured gap by 0.35 eV on average, and was usually too narrow.", "The remaining notes are on the crystal's structure and ground state.", "r²SCAN+rVV10 puts Cu's and Ag's filled d levels too high, so such a compound's gap is typically 1 to 2 eV too narrow, and can close.", "With spin–orbit coupling a gap in r²SCAN+rVV10 is usually too narrow, so it needn't be nearer the real one than the gap without."], "caution": "Some of these results are doubtful; see the notes after them.", "structure": {"cell": {"a": 6.259, "c": 12.586}, "sites": [["Ag", "8i", 0.2421, 0.2421, 0.3715], ["I", "2a", 0, 0, 0], ["Br", "2b", 0, 0, 0.5], ["Br", "4d", 0, 0.5, 0.25]], "relaxed_in": "r²SCAN+rVV10", "starting_structure": "a calculated one from the Open Quantum Materials Database"}, "values": {"refractive_index_at_long_wavelengths": 2.03, "electronic_permittivity": 4.11, "refractive_index_at_589_nm": 2.15, "refractive_index_at_589_nm_by_polarisation": {"across c": 2.14, "along c": 2.15}, "birefringence_at_long_wavelengths": 0.004, "birefringence_at_589_nm": 0.004, "abbe_number": null, "onset_of_direct_absorption_at_1_per_μm_eV": 2.41, "onset_above_band_gap_eV": 0.02, "onset_of_direct_absorption_at_10_per_μm_eV": 4.09, "direct_absorption_at_589_nm_per_μm": 0, "efficiency_of_an_ideal_solar_cell_0.5_μm_thick_by_direct_absorption_percent": 14.0}, "ground_state": {"method": "r²SCAN+rVV10", "program": "dft", "energy_above_hull_meV_per_atom": 63, "magnetic_order": "none"}, "notes_on_the_results": {"notes": ["Every transition is moved up by 0.90 eV, which makes the least direct gap 2.39 eV, as in HSE06. That is also its band gap.", "The transition across r²SCAN+rVV10's least direct gap, at Γ, is allowed: its Kane energy 2|p|²/m is 4.00 eV, as a mean over polarisations (4.0 across c and 4.1 along c). That is summed over the 3 transitions within about 0.03 eV of the lowest.", "The polarisations' onsets lie close together: their spread, from where one reaches 1 per μm to where all do, is 0.01 eV.", "Up to 9 eV, the mean ε₂, smoothed by 0.1 eV, has peaks of 2.4 at 5.3 eV and 6.3 at 7.9 eV.", "The mean index rises by 0.1415 from 656 to 486 nm, for an Abbe number of 8.1, which doesn't count, since the crystal absorbs at or near those wavelengths.", "Sunlight (AM1.5G) offers 7.7 mA/cm² above the band gap of 2.39 eV, of which a film 500 nm thick on a mirror, with no reflection at its front, absorbs 7.3. With only the radiative loss of a perfect absorber with that gap, a film's efficiency would be 14.0%.", "Spin–orbit coupling, which is left out, narrows the least direct gap by 0.15 eV, and may move the onsets by as much."]}, "run_times": {"this_property": ["HSE06 single point with band energies (8 atoms, 75 k-points, bands at 2 k-points): 45 s on 16 vCPUs (Intel Xeon).", "r²SCAN+rVV10 single point with independent-particle optics (8 atoms, 75 k-points, 101 bands, k·p interpolation between the k-points): 57 s on 4 vCPUs (Intel Xeon).", "r²SCAN+rVV10 single point with independent-particle optics (8 atoms, 75 k-points, 1 k-point for the optics, 14 empty bands): 39 s on 4 vCPUs (Intel Xeon).", "Together these used 18 vCPU-minutes."]}}